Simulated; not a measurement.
{"material": "amorphous SiO₂/largely crystalline HfO₂ with an oxide layer of 75% Ta and 25% Zr", "family": "dipole layers between amorphous silica and largely crystalline hafnia", "design": {"dopant": "Zr", "codopant": "Ta", "share": 75}, "added_cations_1e14_per_cm2": {"Ta": 5.44, "Zr": 1.81}, "method": "Learned potentials made this structure. NEP89 quenched the two films, and PET-MAD relaxed them, and then, with every mass set to 25 u, melted the middle of the stack at 5000 K, held it at 3200 K for 4.5 ps, cooled it to 1400 K in 9 ps and then to 100 K, and relaxed it. r²SCAN at 500 eV (PAW, Γ point, dipole correction) then relaxed it for up to 12 steps, towards 0.12 eV/Å. Atoms tagged 0 stayed where the potentials put them, and those tagged 2 moved as one body. The undoped stacks' and crystalline oxides' values were calculated beforehand in the DFT code, with the same PAW files. A threshold shift is the vacuum step of a blank, which is the same stack with a layer of HfO₂, less this stack's.", "check_against_measurements": "This method missed its check: for six elements, differences between mean shifts were 0.32 V off, where 0.25 was allowed and predicting no change gives 0.44. That supports a large change's direction, and not its size. The other quantities are unchecked. No measured shift was compared for Zr.", "limits": "There is no silicon channel, gate metal or fixed charge, and the layer was put at the interface by hand. The potentials have no explicit long-range electrostatics. PET-MAD's energies favour large dipoles more than r²SCAN's do, so it probably exaggerates differences between layers. The slab's free faces can set its gap. The melt's height is fixed by an assumed volume for each oxide, which the added thickness mostly repeats.", "note": "This is one small glass. Its step scatters from glass to glass by 0.6 to 1.2 V, depending on the layer, so only the mean of many is a prediction. A state's shares are as the DFT code divides it among the atoms, and another division would give other shares.", "zero_of_the_shifts": "The blank only adds HfO₂ to HfO₂, which should shift nothing, yet its vacuum step lies 0.26 ± 0.05 V from that of the stack with no layer, for an unknown cause. So the zero of these shifts is unsure by about that much, and those from the blank were mostly more negative than the measured ones. This layer's mean shift is negative from the blank and positive from the stack with no layer, so the calculation doesn't show which way it moves a threshold.", "threshold_shift_of_all_cells_V": {"mean": -0.092, "standard_error": 0.071, "cells": 126, "mean_from_the_stack_with_no_layer": 0.18}, "r2SCAN": {"vacuum_step_hafnia_less_silica_eV": -1.568, "slab_gap_eV": 4.075, "highest_filled_state_shares": {"O": 0.94, "Si": 0.0, "Hf": 0.05, "Zr": 0.0, "Ta": 0.01}, "lowest_empty_state_shares": {"O": 0.35, "Si": 0.01, "Hf": 0.1, "Zr": 0.02, "Ta": 0.52}, "threshold_shift_V": 0.397, "largest_force_left_eV_per_angstrom": 0.11, "dopants": {"Ta": {"effective_coordination_number": 5.34, "oxygen_bond_angstrom": 1.955, "share_of_its_oxygens_on_Si": 0.23, "share_of_its_oxygens_on_Hf": 0.5}, "Zr": {"effective_coordination_number": 5.44, "oxygen_bond_angstrom": 2.09, "share_of_its_oxygens_on_Si": 0.42, "share_of_its_oxygens_on_Hf": 0.33}}, "Si_O_Si_bridges": 41, "oxygens_on_one_Si": 14, "O_O_bonds": 0}, "structure_from_the_learned_potentials": {"cell_angstrom": [10.5, 10.5, 29.0], "elements": "O O O O O Si Si O O O O O O O Si O O Si O O O Si Si Si Si O O Si O O O Si O Si O O O O O O O Si O O O Si O Si O O Si Si O O Si O Si O O Si Si O O O Si O Si O O Si O Si Hf Hf Hf Hf Hf O O O O Hf O O Hf O Hf Hf Hf O O O O Hf O Hf O O O O O O O O O O O O O O O Hf Hf O Hf O Hf O O O Hf O Hf O O O O Hf O Hf O Hf Hf Hf O O O O O O O O O Hf O Zr O Ta O O Ta Zr Ta O Ta O O O O O O O O O O O O O Ta Ta O", "tags": "111011110011111000011110100010110000011011011000010000010010110001100001212121212122212122111222111222212211211212212212111122111111212212212211111111111111111111111111111", "positions_angstrom": [[4.457, 9.689, 11.72], [2.885, 7.945, 10.432], [2.08, 4.562, 9.828], [6.349, 4.383, 5.523], [6.936, 8.874, 9.19], [4.098, 8.107, 11.567], [1.628, 3.858, 11.227], [5.469, 7.357, 11.18], [3.03, 7.819, 5.876], [0.044, 4.913, 8.254], [10.494, 0.531, 9.342], [7.911, 0.54, 10.25], [7.949, 8.96, 11.883], [5.19, 4.813, 11.159], [2.883, 7.883, 14.315], [4.617, 9.996, 6.044], [5.6, 1.878, 5.53], [1.66, 4.864, 8.31], [2.139, 3.711, 7.278], [1.133, 3.035, 16.486], [7.651, 5.661, 11.154], [4.514, 4.001, 12.404], [2.504, 8.982, 9.234], [7.954, 4.515, 5.788], [6.171, 6.017, 10.588], [3.749, 8.804, 8.224], [10.024, 2.492, 7.209], [2.183, 3.877, 5.657], [6.585, 2.77, 9.629], [4.959, 3.397, 7.603], [8.725, 7.043, 13.649], [7.912, 2.165, 10.31], [3.728, 3.622, 5.227], [8.817, 10.15, 5.924], [9.662, 0.844, 5.192], [1.021, 2.878, 5.062], [1.15, 9.013, 8.222], [4.889, 2.425, 12.427], [6.338, 6.359, 8.988], [2.187, 6.271, 7.715], [0.223, 4.381, 11.793], [0.913, 0.737, 10.612], [5.723, 0.973, 8.002], [9.391, 8.731, 9.814], [2.291, 10.378, 10.173], [6.803, 7.678, 8.074], [1.872, 5.429, 5.248], [10.202, 9.527, 8.706], [5.679, 7.827, 6.905], [8.959, 2.58, 17.021], [5.149, 3.364, 5.975], [10.038, 2.383, 5.581], [9.385, 9.998, 7.425], [8.171, 4.303, 7.403], [5.798, 0.552, 6.42], [4.11, 1.935, 9.813], [9.48, 3.697, 8.151], [8.848, 3.365, 5.041], [1.554, 2.2, 10.941], [4.233, 8.568, 6.71], [7.976, 9.417, 10.338], [9.13, 3.002, 9.565], [7.244, 10.468, 6.04], [8.555, 5.945, 5.271], [9.135, 7.288, 5.99], [3.672, 8.732, 18.233], [5.277, 2.313, 8.791], [8.223, 7.359, 7.349], [0.26, 7.228, 6.168], [1.817, 6.752, 6.203], [8.934, 8.699, 5.189], [8.238, 8.615, 13.448], [0.962, 1.422, 23.522], [4.924, 5.071, 19.759], [3.557, 3.172, 22.438], [2.467, 3.213, 18.09], [8.805, 6.672, 22.414], [6.777, 4.51, 19.198], [2.44, 4.92, 22.142], [3.864, 6.687, 20.344], [7.686, 4.923, 22.13], [2.325, 10.137, 18.598], [4.928, 3.176, 23.911], [7.37, 10.166, 23.948], [6.222, 1.42, 23.534], [0.828, 8.806, 17.969], [3.558, 6.674, 22.435], [5.838, 8.329, 15.788], [8.803, 10.172, 22.413], [2.114, 3.169, 23.959], [8.822, 8.42, 18.399], [0.941, 6.712, 19.968], [9.065, 0.122, 16.987], [6.222, 4.922, 23.531], [10.172, 3.171, 23.889], [0.966, 4.919, 23.524], [9.15, 4.871, 18.37], [4.156, 3.175, 20.28], [7.947, 4.631, 14.025], [4.967, 1.428, 21.952], [4.968, 8.422, 21.951], [7.371, 6.672, 23.945], [2.113, 6.672, 23.951], [6.174, 10.05, 19.891], [7.686, 8.421, 22.127], [10.214, 1.425, 21.933], [6.099, 6.954, 19.061], [0.905, 1.201, 18.108], [10.215, 8.426, 21.934], [5.277, 6.386, 16.075], [9.216, 3.059, 20.275], [6.224, 8.419, 23.529], [4.855, 8.42, 19.736], [7.37, 3.173, 23.947], [0.966, 8.423, 23.522], [4.112, 4.492, 18.031], [3.555, 10.175, 22.434], [4.926, 10.175, 23.906], [1.077, 10.109, 20.176], [2.112, 10.172, 23.955], [4.99, 1.325, 19.793], [8.905, 6.666, 20.241], [7.928, 6.534, 18.372], [3.027, 4.217, 15.837], [10.173, 6.673, 23.889], [4.926, 6.673, 23.911], [3.553, 1.413, 18.308], [7.631, 10.327, 18.479], [6.012, 3.293, 16.513], [8.753, 4.46, 12.237], [3.561, 7.391, 12.917], [0.036, 4.949, 19.785], [8.804, 3.172, 22.414], [10.438, 1.492, 19.93], [2.439, 1.424, 22.139], [10.215, 4.92, 21.936], [1.367, 5.099, 17.891], [2.442, 8.425, 22.141], [4.965, 4.926, 21.952], [8.998, 10.466, 20.096], [10.17, 10.178, 23.888], [7.686, 1.421, 22.136], [9.449, 9.416, 14.225], [10.416, 8.348, 19.817], [1.591, 8.763, 13.882], [9.943, 8.797, 16.462], [10.324, 4.72, 14.914], [4.85, 4.63, 15.793], [0.856, 10.324, 15.826], [6.764, 1.771, 18.634], [8.745, 5.884, 15.204], [3.766, 1.032, 11.603], [0.808, 0.004, 13.737], [2.874, 4.068, 12.246], [1.279, 5.236, 16.011], [10.37, 6.739, 16.232], [0.166, 0.115, 11.902], [3.696, 10.256, 20.301], [6.314, 9.491, 17.27], [3.984, 8.705, 15.155], [7.606, 5.165, 16.64], [6.816, 8.829, 14.178], [4.939, 4.56, 13.898], [7.979, 7.514, 16.239], [2.39, 0.797, 13.172], [8.088, 2.683, 11.825], [2.313, 6.592, 15.143], [1.289, 3.236, 19.738], [7.5, 3.481, 17.758], [10.431, 1.549, 16.303], [10.368, 1.624, 14.43]]}, "structure_after_r2SCAN": {"cell_angstrom": [10.5, 10.5, 29.0], "elements": "O O O O O Si Si O O O O O O O Si O O Si O O O Si Si Si Si O O Si O O O Si O Si O O O O O O O Si O O O Si O Si O O Si Si O O Si O Si O O Si Si O O O Si O Si O O Si O Si Hf Hf Hf Hf Hf O O O O Hf O O Hf O Hf Hf Hf O O O O Hf O Hf O O O O O O O O O O O O O O O Hf Hf O Hf O Hf O O O Hf O Hf O O O O Hf O Hf O Hf Hf Hf O O O O O O O O O Hf O Zr O Ta O O Ta Zr Ta O Ta O O O O O O O O O O O O O Ta Ta O", "tags": "111011110011111000011110100010110000011011011000010000010010110001100001212121212122212122111222111222212211211212212212111122111111212212212211111111111111111111111111111", "positions_angstrom": [[4.53, 9.769, 11.606], [2.916, 7.984, 10.422], [2.127, 4.629, 9.816], [6.349, 4.383, 5.523], [6.907, 8.924, 9.128], [4.157, 8.186, 11.508], [1.649, 3.894, 11.181], [5.519, 7.384, 11.196], [3.03, 7.819, 5.876], [0.044, 4.913, 8.254], [10.526, 0.563, 9.238], [7.924, 0.63, 10.086], [7.805, 9.21, 11.801], [5.182, 4.853, 11.116], [2.839, 8.196, 14.196], [4.617, 9.996, 6.044], [5.6, 1.878, 5.53], [1.66, 4.864, 8.31], [2.139, 3.711, 7.278], [0.978, 3.471, 16.211], [7.679, 5.631, 11.147], [4.522, 4.052, 12.371], [2.507, 9.007, 9.224], [7.954, 4.515, 5.788], [6.202, 6.032, 10.594], [3.749, 8.804, 8.224], [10.024, 2.492, 7.209], [2.183, 3.877, 5.657], [6.58, 2.828, 9.618], [4.959, 3.397, 7.603], [8.443, 7.354, 13.531], [7.906, 2.229, 10.292], [3.728, 3.622, 5.227], [8.817, 10.15, 5.924], [9.662, 0.844, 5.192], [1.021, 2.878, 5.062], [1.15, 9.013, 8.222], [4.944, 2.486, 12.405], [6.361, 6.376, 8.998], [2.187, 6.271, 7.715], [0.243, 4.403, 11.738], [0.94, 0.814, 10.494], [5.723, 0.973, 8.002], [9.356, 8.784, 9.824], [2.305, 10.414, 10.138], [6.803, 7.678, 8.074], [1.872, 5.429, 5.248], [10.202, 9.527, 8.706], [5.679, 7.827, 6.905], [8.888, 2.979, 16.757], [5.149, 3.364, 5.975], [10.038, 2.383, 5.581], [9.385, 9.998, 7.425], [8.171, 4.303, 7.403], [5.798, 0.552, 6.42], [4.11, 1.983, 9.788], [9.48, 3.697, 8.151], [8.848, 3.365, 5.041], [1.572, 2.27, 10.806], [4.233, 8.568, 6.71], [7.933, 9.522, 10.244], [9.144, 3.051, 9.584], [7.244, 10.468, 6.04], [8.555, 5.945, 5.271], [9.135, 7.288, 5.99], [3.605, 9.14, 17.93], [5.293, 2.327, 8.778], [8.223, 7.359, 7.349], [0.26, 7.228, 6.168], [1.817, 6.752, 6.203], [8.934, 8.699, 5.189], [8.086, 8.955, 13.364], [0.94, 1.89, 23.211], [4.897, 5.551, 19.493], [3.535, 3.641, 22.126], [2.439, 3.629, 17.763], [8.783, 7.14, 22.103], [6.759, 4.951, 19.026], [2.419, 5.389, 21.831], [3.842, 7.177, 20.045], [7.664, 5.391, 21.819], [2.291, 10.566, 18.282], [4.906, 3.645, 23.6], [7.348, 10.635, 23.636], [6.2, 1.889, 23.223], [0.786, 9.207, 17.701], [3.536, 7.142, 22.124], [5.711, 8.713, 15.665], [8.781, 10.64, 22.102], [2.092, 3.638, 23.648], [8.777, 8.852, 18.16], [0.924, 7.155, 19.697], [8.966, 0.512, 16.711], [6.2, 5.39, 23.22], [10.15, 3.64, 23.578], [0.945, 5.388, 23.213], [9.125, 5.304, 18.056], [4.091, 3.631, 19.969], [7.898, 4.812, 13.957], [4.945, 1.897, 21.641], [4.946, 8.891, 21.64], [7.349, 7.14, 23.634], [2.091, 7.141, 23.64], [6.151, 10.521, 19.714], [7.665, 8.89, 21.816], [10.192, 1.894, 21.622], [6.035, 7.348, 18.772], [0.862, 1.62, 17.79], [10.193, 8.894, 21.623], [5.193, 6.767, 15.781], [9.15, 3.486, 19.925], [6.202, 8.888, 23.218], [4.851, 8.894, 19.395], [7.348, 3.642, 23.636], [0.944, 8.891, 23.211], [4.099, 4.95, 17.761], [3.534, 10.644, 22.123], [4.904, 10.644, 23.595], [1.06, 10.569, 19.87], [2.09, 10.641, 23.644], [4.945, 1.784, 19.503], [8.894, 7.098, 19.946], [7.871, 6.952, 18.115], [2.966, 4.502, 15.698], [10.151, 7.142, 23.578], [4.904, 7.142, 23.6], [3.52, 1.85, 17.983], [7.591, 10.729, 18.285], [5.973, 3.612, 16.414], [8.79, 4.444, 12.243], [3.588, 7.588, 12.895], [0.029, 5.398, 19.474], [8.782, 3.641, 22.103], [10.428, 1.949, 19.627], [2.417, 1.893, 21.828], [10.193, 5.389, 21.625], [1.325, 5.506, 17.656], [2.42, 8.894, 21.83], [4.943, 5.395, 21.64], [8.981, 10.896, 19.829], [10.148, 10.646, 23.577], [7.664, 1.89, 21.825], [9.378, 9.674, 14.089], [10.4, 8.786, 19.535], [1.5, 8.98, 13.733], [9.85, 9.146, 16.248], [10.285, 5.172, 14.548], [4.82, 4.965, 15.707], [0.789, 10.68, 15.62], [6.752, 2.172, 18.444], [8.632, 6.203, 15.022], [3.819, 1.104, 11.568], [0.761, 0.25, 13.583], [2.884, 4.062, 12.214], [1.194, 5.576, 15.766], [10.249, 7.067, 16.029], [0.123, 0.256, 11.769], [3.662, 10.708, 19.974], [6.193, 9.764, 17.248], [3.873, 9.118, 15.01], [7.431, 5.542, 16.453], [6.712, 9.33, 14.115], [4.899, 4.697, 13.828], [7.879, 7.87, 16.078], [2.377, 0.977, 13.06], [8.074, 2.684, 11.829], [2.305, 6.918, 15.055], [1.242, 3.645, 19.438], [7.489, 3.884, 17.611], [10.33, 1.924, 16.04], [10.296, 1.929, 14.162]]}, "run_times": ["melt and quench of 2 cells with the learned potential PET-MAD, 64 runs (171 atoms): 2,105 to 7,622 s each on 4 vCPUs (AMD EPYC, Intel Xeon).", "r²SCAN relaxation, 127 runs (171 atoms): 131 to 678 s each on 16 vCPUs (AMD EPYC, Intel Xeon).", "HSE06 single point, 4 runs (171 atoms): 549 to 724 s each on 16 vCPUs (AMD EPYC)."]}